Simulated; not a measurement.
{"formula": "BaGe2F6", "space_group": "C2/c", "property": "effective masses", "method": {"name": "r²SCAN without spin–orbit coupling or phonons, as the bare bands' conductivity masses, averaged over each edge's carriers at 300 K", "program": "The DFT code and BoltzTraP2 26.3.1", "known_error": "In our tests against HSE06 with spin–orbit coupling, r²SCAN's mean masses were 8% off for the electrons of 12 semiconductors and 13% off for the holes of nine, which were mostly too light."}, "notes": ["A carrier's mass is the harmonic mean over directions.", "The distance to the next band is the least at one k-point, among the states within 0.1 eV of the edge.", "Coordinates of k are in the reciprocal axes of the conventional cell.", "The remaining notes are on the crystal's structure and ground state.", "The gap of a halide in r²SCAN is typically 25 to 35% too narrow, by our tests."], "structure": {"cell": {"a": 11.579, "b": 8.097, "c": 8.505, "beta": 126.75}, "sites": [["Ba", "4e", 0, 0.1492, 0.25], ["Ge", "8f", 0.1665, 0.3982, 0.7481], ["F", "8f", 0.1075, 0.3884, 0.1582], ["F", "8f", 0.141, 0.031, 0.0837], ["F", "8f", 0.1976, 0.3661, 0.5592]], "relaxed_in": "r²SCAN", "starting_structure": "a calculated one from the Alexandria database"}, "values": {"electron_mass_mₑ": 2.3, "electron_masses_by_direction_mₑ": {"along b": 1.6, "at 12° from c": 2.3, "at 12° from the normal to the bc plane": 4.3}, "electron_density_of_states_mass_mₑ": 6.5, "effective_density_of_conduction_states_at_300_K_per_cm3": 4.2e+20, "conduction_bottom_at": "near k = (0.07, 0.57, 0.26)", "distance_to_the_next_conduction_band_eV": 0.0, "hole_mass_mₑ": 2.4, "hole_masses_by_direction_mₑ": {"at 12° from the normal to the bc plane": 1.3, "along b": 2.7, "at 12° from c": 9.5}, "hole_density_of_states_mass_mₑ": 2.9, "effective_density_of_valence_states_at_300_K_per_cm3": 1.3e+20, "valence_top_at": "Γ", "distance_to_the_next_valence_band_eV": 0.11}, "ground_state": {"method": "r²SCAN", "program": "dft", "energy_above_hull_meV_per_atom": 60, "magnetic_order": "none"}, "run_times": {"this_property": ["r²SCAN single point with band energies, 6 runs (18 atoms, 32 k-points): from 8 s (bands at 56 k-points) to 22 s (bands at 320 k-points) on 16 vCPUs (AMD EPYC), summing to 91 s.", "r²SCAN single point with band energies (18 atoms, 32 k-points, bands at 1 k-point): 10 s on 4 vCPUs (AMD EPYC).", "BoltzTraP2, band interpolation and Boltzmann transport (18 atoms, 4 bands, 617 irreducible k-points): 34 s on 4 vCPUs (AMD EPYC).", "Together these used 27 vCPU-minutes."]}}